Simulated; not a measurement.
{"formula": "ZnSeO3", "space_group": "Pnma", "property": "point defect", "of": {"defect": "interstitial Li"}, "method": {"name": "HSE06 supercell at one k-point, with the atoms held where r²SCAN left them after a search in PBEsol, and corrected for its size", "program": "VASP 6.6.1, with our DFT code for the band gap and the permittivities, and pydefect 0.10.1 for the correction"}, "notes": ["Charges from +1 to −1 were calculated, in a supercell of 80 atoms whose images lie 10.1 Å apart. There, at one mean-value k-point, away from Γ, VASP relaxed seven defect structures with PBEsol, and then, with r²SCAN, the best at each charge that the defect held. A relaxation stops, often at its first step in the second functional, once it is predicted to gain under 4 meV more in the first or 8 meV in the second, and that gain is counted. One that runs out of steps may have up to 50 meV left. The size correction (after Kumagai and Oba) uses a static permittivity of 10 to 21 by axis.", "Only its likeliest places were calculated, so a lower one may have been missed. Only the nearest neighbours are listed, so longer bonds may be left out.", "The remaining notes are on the crystal's structure and ground state.", "A real form can lie above another if it is made at high pressure or temperature. DFT can also misrank two forms, as r²SCAN puts rutile above anatase, and hcp Co above bcc.", "The gap in r²SCAN is typically 20 to 30% too narrow, by our tests."], "caution": "Some of these results are doubtful; see the notes after them.", "values": {"host_band_gap_eV": 5.18, "stable_charges": [1], "further_charges_may_be_stable": true, "transition_levels": []}, "structure": {"cell": {"a": 5.929, "b": 7.661, "c": 5.046}, "sites": [["Zn", "4a", 0, 0, 0], ["Se", "4c", 0.0271, 0.25, 0.484], ["O", "4c", 0.0743, 0.25, 0.8203], ["O", "8d", 0.1878, 0.0777, 0.3679]], "relaxed_in": "r²SCAN", "starting_structure": "a calculated one from the Materials Project"}, "ground_state": {"method": "r²SCAN", "program": "our DFT code", "energy_above_hull_meV_per_atom": 44, "magnetic_order": "none"}, "notes_on_the_results": {"notes": ["VASP then ran HSE06 on three of the defect's structures and on the perfect cell, with the atoms held. Those are the states that were stable in r²SCAN or might become so, and the hybrid hasn't tested any other charge. The valence-band top is the perfect cell's highest level, moved by r²SCAN's step from its k-point to the true top, and the gap of 5.2 eV is HSE06's by our DFT code.", "The study in r²SCAN has these doubts. A charge more negative than 0 would be unusual for this defect, and isn't counted. Whether a charge more negative than +1 is stable isn't known, since that turns on an energy that this method can't give. The hybrid ran only on its structures, so a level beside a charge of −1 isn't settled here either.", "As the Fermi level rises through the gap, the defect's charge seems to go from +1 to −1. (+1/−1) isn't settled, and came out 3.40 eV above the valence-band top and 1.78 eV below the conduction-band bottom. It takes more than one electron at once (negative U), and there the charge 0 lies 0.43 eV higher.", "Counting from the valence-band top, the study from r²SCAN's energies, in the same gap, has (+1/−1) at 3.25 eV. Not all of that study's levels are settled.", "At a charge of +1, it has 4 O at 1.79 to 1.90 Å. At a charge of −1, it has 3 O at 1.82 to 1.98 Å, and one Se atom has moved 0.7 Å away from it.", "At a charge of −1 the defect has more electrons than its kind usually holds. The extra electrons may be trapped on the host's atoms beside it, and no run shows whether they would be lower if trapped far away.", "HSE06 often makes so wide a gap too narrow, by a few tenths of an eV or, in the widest, by over 2 eV, so levels may lie further from one edge or both than is given, and one just inside the true gap may be missed.", "The remaining notes are on the crystal's structure and ground state.", "The crystal lies 44 meV per atom above another structure of this formula, a measured one (COD 9017370) in space group Pbca."], "on_the_method": {"known_error": "This sort of defect wasn't checked systematically, but donors' levels deeper than 0.1 eV were 0.3 eV from measured ones on average, and anion vacancies' 0.5 eV."}}, "run_times": {"this_property": ["Our DFT code, r²SCAN single point (20 atoms, 54 k-points): 9 s on 4 vCPUs (Intel Xeon 6975P-C).", "Our DFT code, HSE06 single point with band energies (20 atoms, 24 k-points, bands at 3 k-points): 77 s on 16 vCPUs (Intel Xeon).", "Our DFT code, r²SCAN single point with band energies (20 atoms, 96 k-points, bands at 4 k-points): 12 s on 4 vCPUs (Intel Xeon).", "Our DFT code, r²SCAN DFPT Γ-point phonons, permittivity and Born charges with their ground state (20 atoms, 54 k-points, further k-points of its own for the field's response): 56 s on 16 vCPUs (AMD EPYC).", "pydefect, finite-size charge corrections, 9 runs: 2 to 3 s each on 4 vCPUs (AMD EPYC), summing to 20 s.", "Its runs, timed or not, include those on the perfect crystal, and the semilocal search for the defect's structures."]}}